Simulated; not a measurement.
{"formula": "CaLa2BiN", "space_group": "P4/mmm", "property": "plasma frequency and Fermi velocity", "method": {"name": "r²SCAN+rVV10", "program": "The DFT code and BoltzTraP2 26.3.1", "known_error": "In our tests on 28 metals, its plasma frequencies missed the measured ones by 13% in the median and were mostly too high, most of all in the magnets Fe and FeSn, at 1.7 and 2.6 times the measured."}, "notes": ["BoltzTraP2 interpolated the bands from 165 irreducible k-points. The sums over the Fermi surface are at 300 K, without spin–orbit coupling. The plasma frequency is Drude's, unscreened. All electrons are taken to have one mean free path λ, which isn't calculated. Correlations that make electrons heavier are left out."], "structure": {"cell": {"a": 5.078, "c": 4.945}, "sites": [["Ca", "1a", 0, 0, 0], ["La", "2e", 0, 0.5, 0.5], ["Bi", "1c", 0.5, 0.5, 0], ["N", "1b", 0, 0, 0.5]], "relaxed_in": "r²SCAN+rVV10", "starting_structure": "a calculated one from the Alexandria database"}, "values": {"plasma_frequency_eV": 4.32, "rms_fermi_velocity_1e5_m_per_s": 5.32, "resistivity_times_mean_free_path_1e-16_ohm_m2": 14.8, "lowest_plasma_frequency_eV": 4.25, "highest_plasma_frequency_eV": 4.45, "resistivity_times_mean_free_path_along_best_axis_1e-16_ohm_m2": 14.1, "resistivity_times_mean_free_path_along_worst_axis_1e-16_ohm_m2": 15.1}, "ground_state": {"method": "r²SCAN+rVV10", "program": "dft", "energy_above_hull_meV_per_atom": 72, "magnetic_order": "none"}, "notes_on_the_results": {"notes": ["The plasma frequency is 4.25 eV in the ab plane and 4.45 along c, with a root mean square of 4.32. On their own k-mesh, these sums have 0.64 states per eV and atom at the Fermi level.", "The resistivity times λ is 15.1 × 10⁻¹⁶ Ω m² in the ab plane and 14.1 along c, with a harmonic mean of 14.8."]}, "run_times": {"this_property": ["r²SCAN+rVV10 single point with band energies, 2 runs (5 atoms, 360 k-points): 9 s (bands at 70 k-points) and 10 s (bands at 165 k-points) on 4 vCPUs (AMD EPYC).", "r²SCAN+rVV10 single point with band energies (5 atoms, 360 k-points, bands at 320 k-points): 7 s on 16 vCPUs (AMD EPYC).", "BoltzTraP2, band interpolation and Boltzmann transport, 2 runs (5 atoms, 6 bands): 6 s (70 irreducible k-points) and 6 s (165 irreducible k-points) on 4 vCPUs (AMD EPYC).", "Together these used 3.9 vCPU-minutes."]}}